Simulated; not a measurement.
{"fragment": "CH3OH", "formula": "CH4O", "covered_by": "acac*, 4 in the cell, or 2.3 a nm²", "abbreviations": {"acac": "acetylacetonate, C5H7O2"}, "face": "Mo(110)", "about": "Part of a network of reactions for the thermal atomic layer deposition of Mo on itself. The slab was cut from the crystal at rev-vdW-DF2's lattice (a = 3.149 Å), and is 6.7 Å thick, with its lowest 50% of atoms held. In rev-vdW-DF2's tests of this slab with Cl, CO and an adatom, a finer k-mesh than the energies' moved an energy of adsorption by up to 0.03 eV (1.5%), a wider cell (where the site was the same) by 0.02 eV (0.8%), and more held layers by 0.02 eV (0.9%), where the percentages are of those energies' mean size. ", "method": "Plane-wave PAW DFT in our DFT code. rev-vdW-DF2 made the structures and vibrations, from starts that learned potentials proposed, and r²SCAN+rVV10, optB88-vdW and RPBE are single points on those structures. optB88-vdW is close kin to rev-vdW-DF2, so their agreement shows little. RPBE has no dispersion, so it binds large fragments too weakly, to the slab and to each other. A star marks what is adsorbed. Energies are electronic, with no zero-point energy unless they say so. PET-MAD ran with D3 dispersion. The slab is Mo100, with its lowest 50 atoms held, in a cell of 1.75 nm² by 25 Å, with a dipole correction. Its k-mesh is 2×2 shifted for structures and 3×3 for energies, which are extrapolated from a Gaussian smearing of 0.2 eV. Each energy had a search for lower electronic states. rev-vdW-DF2's also tested for a magnet, and the other methods have spin only where it found one. In a bond or a structure the slab's atoms are marked (s) and the layer's (l), and z is from the slab's highest atom under the layer alone. Atoms count as bonded within 1.22 times the sum of their covalent radii plus 0.1 Å, and hollows of different stacking aren't told apart. Wavenumbers are with the slab held still, so by the reduced mass the stretch of a bond to one of its atoms is too low, by up to about half where that atom is much the lighter. The layer is held still too, so the stretch of a heavy atom's bond to one of its light atoms can be several times too low. The layer's copies are spectators, and whatever the equation names is added to them. Every structure has that same count, which stay whole on the slab but are arranged anew, and its energy is taken against the layer alone, as its own search arranged it, which needn't be the lowest way. What is added can squeeze the spectators into the rest of a small cell, which can cost more than on a wide face at this coverage. Only a metal atom that is added, bare or in a complex, may bond to spectators, and not if one of its ligands is their like. Any other bond to one counts as another species, and so as another step. Whether such a layer would form, or last at a process's temperature, isn't tested here.", "the_layer_alone_in_rev-vdW-DF2": {"copies_by_their_bonds": {"C to 1 Mo (×2); C to 2 Mo; O to 2 Mo (×2)": 3, "C to 2 Mo (×3); O to 2 Mo; O to 3 Mo": 1}}, "known_errors": ["Against 9 binding energies of H, O and small molecules on Ru, Rh and Ir, derived from measurements, the mean absolute error was 0.33 eV (29% of the mean size) in rev-vdW-DF2, 0.49 (43%) in r²SCAN+rVV10, 0.33 (29%) in optB88-vdW and 0.29 (25%) in RPBE. In rev-vdW-DF2, all of them were too strong. RPBE's error is mostly that of NH₃ and two alkanes, which it binds too weakly or not at all. In rev-vdW-DF2, 7 differences between them of over 0.2 eV (0.61 on average) were 25% off, and 100% had the right sign. So rev-vdW-DF2 missed our pass mark (0.2 eV and 25%, with differences under 50% off and 85% right in sign). Trends between faces are barely tested. No measured case had a halogen, a precursor or a large ligand, or was on Mo or a compound.", "That check is of clean faces. Among spectators only two values were checked, water's binding among O on Ru and CO's barrier to burning among O on Rh (with 0.44 of a layer, against the measured 0.5), and the mean absolute error was 0.18 eV (20% of the mean size) in rev-vdW-DF2, 0.33 (37%) in r²SCAN+rVV10, 0.18 (21%) in optB88-vdW and 0.27 (30%) in RPBE. These are too few for a pass.", "A lower arrangement may exist. A fragment that is no step's reactant has seldom had such a start.", "Of 161 random states and tops on covered faces, a search twice as long from another seed found one lower by over 0.1 eV for 29 (18%), by 1.12 eV at most, and only a higher one for 25. It found one for 1 of the 2 that had none.", "In 14 random cases with no spin in the narrower cells, VASP's r²SCAN+rVV10 gave the saddles' heights over their two ends within 0.008 eV of this program's on average (1.0% of their mean size), and 0.04 eV at worst."], "search": "The learned potential PET-MAD relaxed 73 starts, and then 32 changes to the lowest. Another learned potential relaxed the lowest again. DFT relaxed 5 of the proposed structures. The given state is from one that was taken from the path of a step.", "reaction": "CH3OH(g) → CH3OH*", "its_energy_eV": {"covered": {"rev-vdW-DF2": -0.86, "r²SCAN+rVV10": -1.1, "optB88-vdW": -0.82, "RPBE": 0.08, "range": "1.18 eV, 165% of their mean size (0.28 eV without RPBE)", "signs": "differ, but only by RPBE's"}, "clean": {"rev-vdW-DF2": -0.84, "r²SCAN+rVV10": -0.96, "optB88-vdW": -0.87, "RPBE": -0.27}}, "rise_from_the_clean_face_eV": {"rev-vdW-DF2": -0.02, "r²SCAN+rVV10": -0.13, "optB88-vdW": 0.05, "RPBE": 0.36, "range": "0.49 eV, 350% of their mean size (0.18 eV without RPBE)", "signs": "differ"}, "in_rev-vdW-DF2": {"bonded": "O to 1 Mo", "bonded_on_the_clean_face": "O to 1 Mo", "bonds_to_the_slab_Å": {"O5–Mo(s)": [2.3]}, "own_bonds_Å": {"C1–H2": 1.1, "C1–H3": 1.1, "C1–H4": 1.1, "C1–O5": 1.45, "O5–H6": 1.0}, "bader_charge_e": -0.0, "bader_charges_e": {"C1": 0.45, "H2": 0.04, "H3": 0.02, "H4": 0.01, "O5": -1.13, "H6": 0.61}, "work_function_eV": {"the_layer_alone": 3.74, "with_it": 3.46}, "wavenumbers_cm-1": "93 113 157 165 216 285 829 975 1106 1134 1396 1409 1427 1450 2919 2995 3016 3056", "to_the_nearest_spectators_Å": ["H6–O(l) 1.67", "O5–H(l) 2.40", "H2–O(l) 2.61"], "structure_Å": "C1 0.00 0.00 3.11; H2 1.03 0.31 2.91; H3 -0.09 -1.08 2.92; H4 -0.26 0.22 4.16; O5 -0.93 0.67 2.24; H6 -0.74 1.66 2.28; Mo(s) -1.06 0.29 -0.02; O(l) -0.57 3.18 1.60; H(l) -2.71 -0.66 3.14; O(l) 2.92 -0.57 1.34"}, "notes": ["Some of the clean face's values are from a cell of another width."], "run_times": ["a search for a fragment's layers with the learned potential PET-MAD (212 atoms): 4,289 s on 16 vCPUs (AMD EPYC).", "anneals by molecular dynamics, and relaxations with a learned potential, and not DFT (156 atoms): 136 s on one shared H100.", "relaxations with a learned potential, and not DFT, 2 runs (156 to 162 atoms): 1 to 3 s each on one shared H100.", "rev-vdW-DF2 relaxation of a slab in our DFT code, 9 runs (156 to 162 atoms): 321 to 1,450 s each on 16 vCPUs (AMD EPYC, Intel Xeon).", "a run of our DFT code that needed more memory, 3 runs (156 to 162 atoms): 304 to 380 s each on 16 vCPUs (AMD EPYC, Intel Xeon).", "rev-vdW-DF2 single point on a slab in our DFT code, with a search for lower electronic states, 3 runs (156 to 162 atoms): 263 to 485 s each on 32 vCPUs (AMD EPYC).", "a search for a fragment's poses with the learned potential PET-MAD (106 atoms): 229 s on 16 vCPUs (AMD EPYC).", "a search for a fragment's poses among spectators with the learned potential PET-MAD (162 atoms): 918 s on 16 vCPUs (AMD EPYC).", "r²SCAN+rVV10 single point on a slab in our DFT code, with a search for lower electronic states, 2 runs (156 to 162 atoms): 420 to 1,241 s each on 16 vCPUs (AMD EPYC, Intel Xeon).", "optB88-vdW single point on a slab in our DFT code, with a search for lower electronic states, 2 runs (156 to 162 atoms): 179 to 441 s each on 16 vCPUs (AMD EPYC, Intel Xeon).", "RPBE single point on a slab in our DFT code, with a search for lower electronic states, 2 runs (156 to 162 atoms): 149 to 468 s each on 16 vCPUs (AMD EPYC, Intel Xeon).", "rev-vdW-DF2 single point on a slab in our DFT code, with a search for lower electronic states (156 atoms): 78 s on 16 vCPUs (AMD EPYC).", "rev-vdW-DF2 force constants of an adsorbate by finite differences in our DFT code (162 atoms): 1,431 s on 16 vCPUs (AMD EPYC)."]}